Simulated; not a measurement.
{"formula": "AgInF4", "space_group": "P2_1/c", "property": "relaxed structure and formation energy", "method": {"name": "r²SCAN", "program": "dft", "known_error": "On oxides and halides in our tests, it missed measured formation enthalpies by 0.07 eV per atom and volumes by 1% on average. Its competing phases and elements may have used any of our builds. Put on one zero, their energies agreed within 0.13 meV per atom in nine of ten, but about one magnetic run in fifty ended in another state."}, "notes": ["A learned potential took the relaxation's first steps, and DFT finished it. No distortion of lower symmetry was looked for, except any that an order of spins or orbitals brings, so the crystal may be unstable against one.", "The hull is built from a list of measured and predicted phases of these elements, in the same method. Most of those were relaxed by a learned potential and then loosely by DFT, which in a few left the potential's cell as it was.", "In our tests the cohesive energies of 22 transition metals missed by 0.4 eV per atom on average, and a compound carries its elements' errors in proportion.", "A label such as F1 counts that element's sites, in the structure's order.", "The formation energy is relative to fcc Ag, tetragonal In and F₂ molecules.", "Our list of phases has no other structure of this formula, so none was compared.", "r²SCAN puts Cu's and Ag's filled d levels too high, so such a compound's gap is typically 1 to 2 eV too narrow, and can close."], "values": {"formation_energy_eV_per_atom": -2.255, "energy_above_hull_meV_per_atom": 18, "cohesive_energy_eV_per_atom": 3.72, "band_gap_eV": 1.21, "gap_is_direct": true, "least_direct_gap_eV": 1.21, "density_g_per_cm3": 5.65, "volume_Å3_per_atom": 14.64, "magnetic_order": "none", "dimensions_of_bonding": 3, "is_polar": false, "nearest_neighbours_Å": {"In–F": 2.03, "Ag–F": 2.31}, "neighbours": {"Ag": "6 F (2 at 2.31, 2 at 2.43 and 2 at 2.84 Å) [2 more F at 3.12 Å]", "In": "6 F (2 at 2.03, 2 at 2.11 and 2 at 2.12 Å) [InF₆ octahedron, angles 86 to 94°]", "F1": "1 In at 2.03 Å and 2 Ag at 2.31 and 2.43 Å", "F2": "2 In at 2.11 and 2.12 Å (133° apart) and 1 Ag at 2.84 Å"}, "shortest_distances_of_other_pairs_Å": {"Ag–In": 3.79, "Ag–Ag": 3.89, "In–In": 3.89}, "lowest_mixture_of_other_formulas": [{"formula": "Ag2InF5", "space_group": "Pnma", "share_of_atoms": 0.667, "formation_energy_eV_per_atom": -2.009, "structure_is_from": "Alexandria"}, {"formula": "InF3", "space_group": "R-3c", "share_of_atoms": 0.333, "formation_energy_eV_per_atom": -2.804, "structure_is_from": "the Materials Project"}], "energy_above_that_mixture_meV_per_atom": 18}, "structure": {"cell": {"a": 5.882, "b": 5.336, "c": 5.649, "beta": 97.83}, "sites": [["Ag", "2a", 0, 0, 0], ["In", "2d", 0.5, 0, 0.5], ["F", "4e", 0.1866, 0.1479, 0.3856], ["F", "4e", 0.384, 0.6804, 0.2945]], "relaxed_in": "r²SCAN", "before_relaxation": {"source": "a calculated one from the Open Quantum Materials Database", "space_group": "P2_1/c", "cell": {"a": 5.759, "b": 5.248, "c": 5.614, "beta": 97.96}, "sites": [["Ag", "2a", 0, 0, 0], ["In", "2d", 0.5, 0, 0.5], ["F", "4e", 0.1775, 0.1429, 0.3823], ["F", "4e", 0.3787, 0.6669, 0.3032]]}}, "notes_on_the_results": {"notes": ["Through its 6 F, Ag shares corners with 4 Ag (Ag–F–Ag 110°) and 8 In. Through its 6 F, In shares corners with 8 Ag and 4 In (In–F–In 133°).", "The relaxed crystal is itself among the listed phases, one from OQMD.", "No lower state came from starting with parallel or opposed spins.", "The band gap is direct, at Γ."]}, "run_times": {"relaxation_and_ground_state": ["The learned potential PET-MAD, first guess at the structure, which DFT may not use (12 atoms): 13 s on 4 vCPUs (AMD EPYC).", "r²SCAN single point, 4 runs (12 atoms): from 9 s (36 k-points, light settings) to 27 s (224 k-points) on 4 vCPUs (AMD EPYC), summing to 64 s.", "r²SCAN relaxation (12 atoms, 54 k-points, 5 steps): 16 s on 4 vCPUs (AMD EPYC).", "r²SCAN single point with band energies (12 atoms, 48 k-points, bands at 123 k-points): 7 s on 16 vCPUs (AMD EPYC).", "r²SCAN single point with band energies (12 atoms, 48 k-points, bands at 21 k-points): 12 s on 4 vCPUs (AMD EPYC).", "Together these used 8.9 vCPU-minutes."]}}